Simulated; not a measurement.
{"formula": "ZnNi5Se8", "space_group": "F-43m", "property": "band gap", "method": {"name": "HSE06, without phonons or spin–orbit coupling", "program": "dft", "known_error": "In our tests HSE06 left no gap in two magnets that are measured to have one of about 1 eV or more."}, "notes": ["The calculation keeps the crystal's symmetry, so it could miss a gap that needs orbitals or charges to order, or atoms to pair.", "The remaining notes are on the crystal's structure and ground state.", "Without a U, r²SCAN can turn an insulating sulfide or selenide with moments into a metal, as r²SCAN did GaV₄S₈ in our tests, though most such metals had no gap in HSE06 either.", "r²SCAN can give a metal moments that are too large, or that the real one lacks, and can choose the wrong order."], "values": {"band_gap_eV": 0.0, "sizes_of_the_largest_moments_within_atomic_spheres_μB": {"Ni": 1.27, "Se": 0.15}}, "structure": {"cell": {"a": 10.124}, "sites": [["Zn", "4a", 0, 0, 0], ["Ni", "4c", 0.25, 0.25, 0.25], ["Ni", "16e", 0.624, 0.624, 0.624], ["Se", "16e", 0.3838, 0.3838, 0.3838], ["Se", "16e", 0.863, 0.863, 0.863]], "relaxed_in": "r²SCAN", "starting_structure": "a calculated one from the Alexandria database"}, "ground_state": {"method": "r²SCAN", "program": "dft", "energy_above_hull_meV_per_atom": 46, "band_gap_eV": 0.0, "magnetic_order": "ferrimagnetic"}, "notes_on_the_results": {"notes": ["It isn't counted as a half-metal in HSE06: the minority spin has a gap of 1.42 eV, but the Fermi level lies at or beyond its lower edge."]}, "run_times": {"this_property": ["HSE06 single point with band energies, 2 runs (14 atoms, 4×4×4 k-mesh, bands at 4 k-points, spin-polarised): 5.6 to 11 min each on 16 vCPUs.", "PBEsol+U single point, 6 runs (14 atoms, 2×2×2 k-mesh, spin-polarised): 9 to 59 s each on 4 vCPUs (Intel Xeon), summing to 2.6 min.", "PBEsol+U search for the lowest filling of the orbitals (14 atoms, 2×2×2 k-mesh, spin-polarised, light settings): 3.3 min on 4 vCPUs (Intel Xeon).", "PBEsol+U single point (14 atoms, 2×2×2 k-mesh, spin-polarised): 36 s on 4 vCPUs (Intel Xeon).", "Together these used 4.8 vCPU-hours."]}}